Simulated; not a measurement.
{"material": "LaZn on β-Ga₂O₃(001)", "family": "contacts to zinc oxide and gallium oxide", "design": {"semiconductor": "beta-Ga2O3", "face": "(001)", "contact": "LaZn"}, "name": "LaZn on β-Ga₂O₃(001)", "semiconductor": "beta-Ga2O3", "semiconductor_face": "(001)", "contact": "LaZn", "contact_structure": "relaxed from COD 9008827", "contact_space_group": "Pm-3m", "spin": "none, so any magnetic order is left out", "terminating_element": null, "segregated_element": null, "method": "Periodic cells of alternating semiconductor and contact, each with two interfaces and its own orientation of the contact, which takes the strain. The learned potential PET-MAD chose each cell's endings and arrangement. The DFT code then relaxed all but the semiconductor's middle in r²SCAN (with that build's own PAW datasets, at 540 eV). That build's own runs of the bulk crystals set its energies and levels against tables of the crystals' lattices, energies of formation and HSE06 band edges. Those tables and the comparison with measurements were made beforehand, with older builds of the DFT code. The potential searched the cell twice, on slabs with 6 and with 12 Å of the contact, and the first structure was kept unless the second was over 0.02 J/m² lower by that potential. A barrier joins r²SCAN's Fermi level to the bulk's HSE06 band edges through the electrostatic potential in that middle. It and the interface energy are means of the cell's two interfaces. The interface energy is against the bulk semiconductor and the strained contact, whose strain energy is the learned potential's, at the chemical potentials given, which are in the middle of any range that is left free, and against the pure element for any added atoms. That with no reservoir has each cell at the potentials that favour it least, of those that the two crystals allow. A relaxation has settled once its forces are under 0.12 eV/Å and the next step promises under 0.03 eV, or once they are under 0.35 eV/Å and two steps have gained under 0.03 eV.", "check_against_measurements": {"summary": "This method failed its comparison with measurements on such contacts. Against published electron barriers of 28 contacts on ZnO and β-Ga₂O₃, it was 0.57 eV off (root mean square), and 0.28 eV too low on average. The difference between two contacts was 0.75 eV off, which is worse than the 0.25 eV of predicting none, as it makes barriers vary with the metal far more than measured ones do. Compounds and interface energies are unchecked. That comparison came before the search was made to favour stoichiometric faces, and a rerun of most of its cases was still worse than predicting none. The calculated gaps of ZnO and β-Ga₂O₃ are only 2.50 and 4.19 eV, against a measured 3.35 (as quoted in Allen's thesis, University of Canterbury, 2008) and 4.88 (as quoted by Mock et al., Physical Review B 96, 245205, 2017), so hole barriers are probably too low. So these values are this method's, and aren't known to be a real contact's.", "properties": {}}, "notes": ["every interface is clean and at 0 K; the search lets the outer 3 to 4 Å of each crystal mix, which for a reactive metal can take up most or all of the contact, as that may be only 11 Å thick", "the search is short and can miss the lowest arrangement, and the barriers have no image lowering or band bending", "the k-mesh is shifted to leave out the zone's centre, so states at a band's very edge aren't sampled; a negative barrier means that the Fermi level lies in the band, and its size is rough", "in choosing the cells, any more or less O than a stoichiometric face has was priced at whichever end of the semiconductor's range of chemical potentials favours it least"], "caution": "Some of these results are doubtful; see the notes after them.", "electron_barrier_eV": -0.24, "hole_barrier_eV": 4.43, "hse06_band_gap_eV": 4.19, "interface_energy_J_per_m2": null, "interface_energy_with_no_reservoir_J_per_m2": null, "values_are": "means over the cells", "cells_without_a_result": 0, "barrier_standard_error_eV": 0.5, "barrier_standard_error_is": "from the difference between a cell's two interfaces", "chemical_potentials_against_the_elements_eV": {"Ga": -2.61, "O": -1.74, "La": -0.34, "Zn": -0.34}, "cells": [{"contact_face": "(110)", "contact_strains_percent": [0.1, -6.6], "area_angstrom2": 74.5, "formula": "Ga65La26O103Zn24", "electron_barrier_eV": -0.24, "hole_barrier_eV": 4.43, "interface_energy_J_per_m2": null, "rough_electron_barriers_at_the_semiconductors_upper_and_lower_faces_from_the_field_in_its_middle_eV": [0.27, -0.74], "k_mesh": [4, 2, 1], "largest_force_eV_per_angstrom": 0.109, "relaxation_settled": true, "thickest_mixed_layer_angstrom": 3.0, "contact_atoms": 50, "contact_atoms_over_3.6_angstrom_from_the_semiconductors": 28, "structure_from_the_learned_potential": {"lattice_angstrom": [[-1.519, 6.128, 0.0], [-12.153, 0.0, 0.0], [-7.917, 3.205, 41.235]], "species": ["Zn", "Zn", "La", "Zn", "La", "La", "Zn", "La", "Zn", "Zn", "Zn", "O", "Zn", "La", "O", "La", "La", "La", "O", "O", "La", "O", "O", "O", "O", "O", "Ga", "Ga", "O", "O", "O", "Ga", "O", "Ga", "Ga", "Ga", "Ga", "Ga", "O", "O", "O", "O", "O", "O", "O", "O", "Ga", "Ga", "Ga", "Ga", "O", "O", "O", "O", "Ga", "Ga", "Ga", "Ga", "O", "O", "O", "O", "O", "O", "O", "O", "Ga", "Ga", "Ga", "Ga", "O", "O", "O", "O", "Ga", "Ga", "Ga", "Ga", "O", "O", "O", "O", "O", "O", "O", "O", "Ga", "Ga", "Ga", "Ga", "O", "O", "O", "O", "Ga", "Ga", "Ga", "Ga", "O", "O", "O", "O", "O", "O", "O", "O", "Ga", "Ga", "Ga", "Ga", "O", "O", "O", "O", "Ga", "Ga", "Ga", "Ga", "O", "O", "O", "O", "O", "O", "O", "O", "Ga", "Ga", "Ga", "Ga", "O", "O", "O", "O", "Ga", "Ga", "Ga", "Ga", "O", "O", "O", "O", "O", "O", "O", "O", "Ga", "Ga", "Ga", "Ga", "O", "O", "O", "O", "Ga", "Ga", "Ga", "Ga", "O", "O", "O", "O", "O", "O", "O", "O", "Ga", "Ga", "Ga", "Ga", "O", "O", "Ga", "O", "Ga", "Ga", "O", "O", "O", "O", "La", "O", "O", "Ga", "La", "La", "La", "La", "O", "Zn", "Ga", "Zn", "Zn", "Zn", "Zn", "La", "La", "Zn", "La", "La", "Zn", "Zn", "Zn", "Zn", "Zn", "Zn", "La", "La", "La", "La", "Zn", "Zn", "Zn", "Zn", "La", "La", "La", "La"], "cartesian_positions_angstrom": [[-10.435, 6.571, -17.056], [-6.674, -0.819, -17.379], [-2.792, 2.304, -17.308], [-4.109, 4.92, -16.352], [0.043, 0.389, -16.612], [-6.407, 2.704, -16.311], [-12.659, 3.714, -15.974], [-9.797, 3.07, -15.333], [-4.757, 0.092, -15.974], [-8.819, 6.013, -15.035], [-11.359, 5.777, -14.744], [-7.357, 3.137, -14.289], [-2.481, 0.636, -14.644], [-2.762, 3.697, -13.545], [-10.218, 2.549, -13.024], [-6.412, 5.098, -12.956], [-8.056, 1.747, -12.595], [-12.074, 1.15, -12.558], [-4.61, 3.813, -12.144], [-0.946, 3.479, -12.057], [-10.597, 4.477, -11.845], [-8.003, 3.947, -11.726], [-7.666, 0.112, -10.78], [-10.562, 0.03, -10.816], [-1.367, 0.081, -10.895], [-4.607, 0.045, -10.838], [-4.542, 3.316, -10.361], [-1.412, 3.248, -10.26], [-6.136, 2.349, -10.127], [-2.995, 2.305, -10.141], [-9.163, 2.333, -9.982], [-7.634, 3.424, -10.004], [-11.996, 2.232, -10.038], [-2.991, 0.35, -9.849], [-6.046, 0.449, -9.639], [-9.079, 0.427, -9.528], [-12.15, 0.256, -9.595], [-10.628, 2.806, -8.936], [-4.521, 4.653, -9.021], [-1.414, 4.562, -8.91], [-10.649, 4.658, -8.833], [-7.659, 4.744, -8.778], [-10.607, 0.686, -8.196], [-7.628, 0.675, -8.157], [-1.457, 0.545, -8.225], [-4.572, 0.625, -8.208], [-6.058, 4.917, -7.459], [-3.056, 4.802, -7.5], [-12.158, 4.816, -7.419], [-9.116, 4.978, -7.37], [-9.252, 2.915, -7.255], [-12.024, 2.831, -7.284], [-6.081, 2.974, -7.269], [-3.005, 2.892, -7.258], [-1.513, 1.866, -6.893], [-4.563, 1.953, -6.869], [-7.601, 2.031, -6.846], [-10.611, 1.741, -6.629], [-1.505, 5.159, -6.325], [-10.67, 5.25, -6.281], [-7.597, 5.184, -6.273], [-4.535, 5.172, -6.323], [-10.635, 1.348, -4.944], [-7.627, 1.535, -5.104], [-4.562, 1.51, -5.096], [-1.484, 1.508, -5.109], [-1.519, 4.751, -4.484], [-10.634, 4.751, -4.484], [-7.596, 4.751, -4.484], [-4.557, 4.751, -4.484], [-12.153, 3.757, -4.196], [-9.115, 3.757, -4.196], [-6.076, 3.757, -4.196], [-3.038, 3.757, -4.196], [-12.153, 1.848, -3.866], [-9.115, 1.848, -3.866], [-6.076, 1.848, -3.866], [-3.038, 1.848, -3.866], [-1.519, 6.085, -3.178], [-10.634, 6.085, -3.178], [-7.596, 6.085, -3.178], [-4.557, 6.085, -3.178], [-10.634, 2.013, -2.462], [-7.596, 2.013, -2.462], [-4.557, 2.013, -2.462], [-1.519, 2.013, -2.462], [-10.634, 0.123, -1.775], [-7.596, 0.123, -1.775], [-4.557, 0.123, -1.775], [-1.519, 0.123, -1.775], [-12.153, 4.341, -1.445], [-9.115, 4.341, -1.445], [-6.076, 4.341, -1.445], [-3.038, 4.341, -1.445], [-10.634, 3.348, -1.156], [-7.596, 3.348, -1.156], [-4.557, 3.348, -1.156], [-1.519, 3.348, -1.156], [-12.153, 0.476, -0.616], [-9.115, 0.476, -0.616], [-6.076, 0.476, -0.616], [-3.038, 0.476, -0.616], [-10.634, 2.88, 0.616], [-7.596, 2.88, 0.616], [-4.557, 2.88, 0.616], [-1.519, 2.88, 0.616], [-12.153, 0.008, 1.156], [-9.115, 0.008, 1.156], [-6.076, 0.008, 1.156], [-3.038, 0.008, 1.156], [-12.153, 5.143, 1.445], [-9.115, 5.143, 1.445], [-6.076, 5.143, 1.445], [-3.038, 5.143, 1.445], [-12.153, 3.233, 1.775], [-9.115, 3.233, 1.775], [-6.076, 3.233, 1.775], [-3.038, 3.233, 1.775], [-12.153, 1.343, 2.462], [-9.115, 1.343, 2.462], [-6.076, 1.343, 2.462], [-3.038, 1.343, 2.462], [-10.634, 3.399, 3.178], [-7.596, 3.399, 3.178], [-4.557, 3.399, 3.178], [-1.519, 3.399, 3.178], [-10.634, 1.509, 3.866], [-7.596, 1.509, 3.866], [-4.557, 1.509, 3.866], [-1.519, 1.509, 3.866], [-12.153, 5.727, 4.196], [-9.115, 5.727, 4.196], [-6.076, 5.727, 4.196], [-3.038, 5.727, 4.196], [-10.634, 4.734, 4.484], [-7.596, 4.734, 4.484], [-4.557, 4.734, 4.484], [-1.519, 4.734, 4.484], [-12.158, 1.882, 5.043], [-9.108, 1.876, 5.045], [-6.068, 1.86, 5.048], [-3.046, 1.881, 5.056], [-10.615, 4.277, 6.27], [-7.596, 4.305, 6.266], [-4.561, 4.313, 6.306], [-1.535, 4.271, 6.28], [-6.074, 1.338, 6.778], [-9.125, 1.4, 6.798], [-3.026, 1.427, 6.808], [-12.143, 1.434, 6.804], [-10.644, 0.425, 7.127], [-1.514, 0.465, 7.188], [-7.605, 0.444, 7.21], [-4.53, 0.459, 7.264], [-12.134, 4.651, 7.393], [-3.026, 4.686, 7.425], [-6.107, 4.662, 7.421], [-9.107, 4.652, 7.444], [-6.063, 2.694, 8.088], [-12.15, 2.77, 8.122], [-9.117, 2.718, 8.145], [-3.047, 2.721, 8.219], [-7.578, 4.732, 8.796], [-10.617, 4.83, 8.808], [-1.512, 4.809, 8.819], [-4.502, 4.798, 8.882], [-4.636, 2.834, 9.349], [-7.586, 2.838, 9.398], [-1.461, 2.962, 9.494], [-10.619, 2.972, 9.511], [-10.584, 1.096, 9.877], [-1.437, 1.054, 9.987], [-4.501, 6.158, 10.144], [-7.574, 1.144, 10.199], [-13.521, 6.038, 10.231], [-10.61, 6.103, 10.255], [-4.479, 1.136, 10.332], [-6.074, 3.432, 10.666], [-12.134, 3.212, 10.77], [-9.118, 3.442, 10.841], [-7.653, 5.507, 11.013], [-2.738, 3.21, 11.061], [-4.189, 5.551, 11.92], [-2.31, 4.735, 12.285], [-4.721, 2.865, 12.403], [-1.05, 1.634, 12.435], [-11.436, 4.539, 12.618], [-8.837, 1.951, 12.597], [-11.097, 2.292, 13.352], [-5.102, 5.874, 13.861], [-6.132, 0.683, 14.076], [-9.007, 4.826, 14.771], [-6.85, 3.855, 14.342], [-11.204, 5.693, 15.421], [-2.466, 1.528, 15.52], [-2.348, 4.691, 15.56], [-11.361, 2.552, 15.757], [-4.979, 2.613, 15.644], [-7.795, 1.667, 16.627], [-6.087, 5.632, 16.734], [-9.218, 4.541, 17.293], [-12.406, 6.15, 17.401], [-6.391, 0.223, 19.414], [-10.38, 2.29, 18.876], [-13.256, 3.845, 18.534], [-5.342, 5.651, 19.994], [-10.879, 5.33, 19.695], [-13.321, 0.76, 18.933], [-4.14, 2.66, 18.581], [-7.262, 3.232, 19.398], [-8.647, 4.879, 21.676], [-13.111, 5.982, 21.813], [-2.074, 0.757, 21.935], [-6.078, 4.006, 22.05], [-11.842, 2.861, 22.039], [-3.082, 3.925, 21.245], [-6.67, 7.06, 22.417], [-8.818, 1.793, 21.941]]}, "structure_relaxed_in_r2scan": {"lattice_angstrom": [[-1.519, 6.128, 0.0], [-12.153, 0.0, 0.0], [-7.979, 3.124, 41.327]], "species": ["Zn", "Zn", "La", "Zn", "La", "La", "Zn", "La", "Zn", "Zn", "Zn", "O", "Zn", "La", "O", "La", "La", "La", "O", "O", "La", "O", "O", "O", "O", "O", "Ga", "Ga", "O", "O", "O", "Ga", "O", "Ga", "Ga", "Ga", "Ga", "Ga", "O", "O", "O", "O", "O", "O", "O", "O", "Ga", "Ga", "Ga", "Ga", "O", "O", "O", "O", "Ga", "Ga", "Ga", "Ga", "O", "O", "O", "O", "O", "O", "O", "O", "Ga", "Ga", "Ga", "Ga", "O", "O", "O", "O", "Ga", "Ga", "Ga", "Ga", "O", "O", "O", "O", "O", "O", "O", "O", "Ga", "Ga", "Ga", "Ga", "O", "O", "O", "O", "Ga", "Ga", "Ga", "Ga", "O", "O", "O", "O", "O", "O", "O", "O", "Ga", "Ga", "Ga", "Ga", "O", "O", "O", "O", "Ga", "Ga", "Ga", "Ga", "O", "O", "O", "O", "O", "O", "O", "O", "Ga", "Ga", "Ga", "Ga", "O", "O", "O", "O", "Ga", "Ga", "Ga", "Ga", "O", "O", "O", "O", "O", "O", "O", "O", "Ga", "Ga", "Ga", "Ga", "O", "O", "O", "O", "Ga", "Ga", "Ga", "Ga", "O", "O", "O", "O", "O", "O", "O", "O", "Ga", "Ga", "Ga", "Ga", "O", "O", "Ga", "O", "Ga", "Ga", "O", "O", "O", "O", "La", "O", "O", "Ga", "La", "La", "La", "La", "O", "Zn", "Ga", "Zn", "Zn", "Zn", "Zn", "La", "La", "Zn", "La", "La", "Zn", "Zn", "Zn", "Zn", "Zn", "Zn", "La", "La", "La", "La", "Zn", "Zn", "Zn", "Zn", "La", "La", "La", "La"], "cartesian_positions_angstrom": [[-10.359, 6.639, -17.036], [-6.623, -0.835, -17.418], [-2.77, 2.312, -17.425], [-4.052, 4.974, -16.444], [0.074, 0.497, -16.569], [-6.341, 2.748, -16.313], [-12.719, 3.772, -15.972], [-9.814, 3.062, -15.408], [-4.712, 0.093, -16.008], [-8.778, 6.013, -15.122], [-11.339, 5.768, -14.746], [-7.267, 3.182, -14.3], [-2.571, 0.647, -14.66], [-2.798, 3.668, -13.564], [-10.226, 2.56, -13.063], [-6.406, 5.108, -12.971], [-8.014, 1.737, -12.714], [-12.087, 1.149, -12.6], [-4.608, 3.806, -12.113], [-0.996, 3.451, -12.067], [-10.594, 4.485, -11.933], [-8.018, 3.918, -11.733], [-7.667, 0.13, -10.782], [-10.575, 0.009, -10.794], [-1.375, 0.07, -10.887], [-4.616, 0.046, -10.821], [-4.55, 3.309, -10.345], [-1.427, 3.247, -10.271], [-6.139, 2.353, -10.094], [-3.004, 2.297, -10.109], [-9.181, 2.323, -9.944], [-7.658, 3.406, -10.023], [-12.027, 2.219, -10.032], [-2.993, 0.343, -9.878], [-6.058, 0.448, -9.646], [-9.092, 0.427, -9.555], [-12.156, 0.245, -9.602], [-10.662, 2.836, -8.972], [-4.531, 4.65, -8.992], [-1.434, 4.549, -8.9], [-10.638, 4.672, -8.795], [-7.654, 4.728, -8.782], [-10.62, 0.654, -8.177], [-7.632, 0.665, -8.148], [-1.457, 0.534, -8.207], [-4.594, 0.618, -8.185], [-6.06, 4.912, -7.474], [-3.064, 4.799, -7.503], [-12.164, 4.834, -7.414], [-9.11, 4.975, -7.375], [-9.234, 2.919, -7.219], [-12.029, 2.838, -7.277], [-6.079, 2.974, -7.209], [-3.012, 2.893, -7.206], [-1.51, 1.866, -6.894], [-4.566, 1.94, -6.865], [-7.602, 2.016, -6.843], [-10.606, 1.754, -6.645], [-1.511, 5.156, -6.304], [-10.666, 5.251, -6.257], [-7.594, 5.201, -6.258], [-4.541, 5.176, -6.306], [-10.636, 1.386, -4.934], [-7.617, 1.537, -5.069], [-4.561, 1.517, -5.063], [-1.491, 1.522, -5.08], [-1.519, 4.751, -4.484], [-10.634, 4.751, -4.484], [-7.596, 4.751, -4.484], [-4.557, 4.751, -4.484], [-12.153, 3.757, -4.196], [-9.115, 3.757, -4.196], [-6.076, 3.757, -4.196], [-3.038, 3.757, -4.196], [-12.153, 1.848, -3.866], [-9.115, 1.848, -3.866], [-6.076, 1.848, -3.866], [-3.038, 1.848, -3.866], [-1.519, 6.085, -3.178], [-10.634, 6.085, -3.178], [-7.596, 6.085, -3.178], [-4.557, 6.085, -3.178], [-10.634, 2.013, -2.462], [-7.596, 2.013, -2.462], [-4.557, 2.013, -2.462], [-1.519, 2.013, -2.462], [-10.634, 0.123, -1.775], [-7.596, 0.123, -1.775], [-4.557, 0.123, -1.775], [-1.519, 0.123, -1.775], [-12.153, 4.341, -1.445], [-9.115, 4.341, -1.445], [-6.076, 4.341, -1.445], [-3.038, 4.341, -1.445], [-10.634, 3.348, -1.156], [-7.596, 3.348, -1.156], [-4.557, 3.348, -1.156], [-1.519, 3.348, -1.156], [-12.153, 0.476, -0.616], [-9.115, 0.476, -0.616], [-6.076, 0.476, -0.616], [-3.038, 0.476, -0.616], [-10.634, 2.88, 0.616], [-7.596, 2.88, 0.616], [-4.557, 2.88, 0.616], [-1.519, 2.88, 0.616], [-12.153, 0.008, 1.156], [-9.115, 0.008, 1.156], [-6.076, 0.008, 1.156], [-3.038, 0.008, 1.156], [-12.153, 5.143, 1.445], [-9.115, 5.143, 1.445], [-6.076, 5.143, 1.445], [-3.038, 5.143, 1.445], [-12.153, 3.233, 1.775], [-9.115, 3.233, 1.775], [-6.076, 3.233, 1.775], [-3.038, 3.233, 1.775], [-12.153, 1.343, 2.462], [-9.115, 1.343, 2.462], [-6.076, 1.343, 2.462], [-3.038, 1.343, 2.462], [-10.634, 3.399, 3.178], [-7.596, 3.399, 3.178], [-4.557, 3.399, 3.178], [-1.519, 3.399, 3.178], [-10.634, 1.509, 3.866], [-7.596, 1.509, 3.866], [-4.557, 1.509, 3.866], [-1.519, 1.509, 3.866], [-12.153, 5.727, 4.196], [-9.115, 5.727, 4.196], [-6.076, 5.727, 4.196], [-3.038, 5.727, 4.196], [-10.634, 4.734, 4.484], [-7.596, 4.734, 4.484], [-4.557, 4.734, 4.484], [-1.519, 4.734, 4.484], [-12.154, 1.865, 5.023], [-9.108, 1.853, 5.025], [-6.067, 1.842, 5.032], [-3.04, 1.867, 5.03], [-10.605, 4.261, 6.246], [-7.575, 4.27, 6.24], [-4.547, 4.295, 6.276], [-1.525, 4.264, 6.254], [-6.057, 1.353, 6.8], [-9.107, 1.392, 6.802], [-3.024, 1.421, 6.803], [-12.133, 1.425, 6.807], [-10.631, 0.411, 7.07], [-1.506, 0.45, 7.122], [-7.586, 0.418, 7.144], [-4.52, 0.425, 7.174], [-12.122, 4.636, 7.392], [-3.02, 4.671, 7.423], [-6.089, 4.632, 7.439], [-9.075, 4.624, 7.446], [-6.008, 2.69, 8.098], [-12.149, 2.762, 8.099], [-9.09, 2.709, 8.115], [-3.034, 2.726, 8.168], [-7.562, 4.725, 8.762], [-10.611, 4.812, 8.765], [-1.497, 4.818, 8.779], [-4.492, 4.82, 8.835], [-4.56, 2.874, 9.437], [-7.551, 2.831, 9.425], [-1.465, 2.958, 9.479], [-10.607, 2.976, 9.531], [-10.581, 1.109, 9.847], [-1.423, 1.049, 9.952], [-4.498, 6.168, 10.123], [-7.59, 1.119, 10.192], [-13.501, 6.04, 10.227], [-10.621, 6.087, 10.227], [-4.487, 1.102, 10.272], [-6.035, 3.43, 10.643], [-12.163, 3.222, 10.754], [-9.078, 3.413, 10.755], [-7.632, 5.491, 11.056], [-2.87, 3.235, 10.883], [-4.18, 5.623, 11.899], [-2.432, 4.671, 12.257], [-4.81, 2.764, 12.498], [-1.113, 1.631, 12.443], [-11.51, 4.556, 12.655], [-8.857, 1.952, 12.588], [-11.179, 2.277, 13.299], [-5.154, 5.787, 13.844], [-6.162, 0.617, 14.075], [-9.12, 4.833, 14.677], [-6.97, 3.849, 14.276], [-11.295, 5.667, 15.457], [-2.475, 1.497, 15.428], [-2.393, 4.591, 15.666], [-11.311, 2.51, 15.727], [-5.046, 2.591, 15.64], [-7.825, 1.58, 16.699], [-6.11, 5.658, 16.751], [-9.169, 4.471, 17.157], [-12.493, 6.142, 17.444], [-6.333, 0.37, 19.567], [-10.331, 2.16, 18.923], [-13.442, 4.114, 18.766], [-5.334, 5.761, 20.085], [-10.746, 5.251, 19.598], [-13.394, 0.959, 18.878], [-4.294, 2.793, 18.624], [-7.274, 3.343, 19.475], [-8.607, 4.883, 21.765], [-13.126, 5.999, 21.535], [-2.048, 0.735, 21.952], [-6.106, 4.104, 22.203], [-11.904, 2.87, 22.117], [-3.153, 3.861, 21.366], [-6.666, 7.155, 22.524], [-8.923, 1.692, 21.934]]}}], "notes_on_the_results": {"why_null": "Values of interface_energy_J_per_m2 and interface_energy_with_no_reservoir_J_per_m2 that aren't known to be sound are left out.", "notes": ["in cell 1 one or more of the contact's atoms have at least four O neighbours, as in their oxide, which the mixed layer's thickness can miss; the barrier is that of this reacted interface", "at electron barriers under 0.31 eV the Fermi level is inside r²SCAN's own conduction band, whose electrons may hold the barrier up", "in its cell the two crystals have mixed, so the interface isn't abrupt: the barrier there is that of the mixed layer found, and not of the contact's own crystal and face, and the interface energy includes the heat of that reaction, as far as this thin cell and short search let it go", "the search could add or remove atoms at the chemical potentials given, as if from a reservoir", "in cell 1 the thin contact has sheared, changed its structure or lost its order, as most atoms in its middle have left its crystal's sites, and the interface energy includes what that gained", "the valence edge is the highest level on the k-mesh, without spin–orbit coupling, so the gap and the hole barrier may be a little over this method's converged values"]}, "run_times": ["structure search with the learned potential PET-MAD (216 atoms): 1,027 s on 16 vCPUs (AMD EPYC).", "structure search with the learned potential PET-MAD (218 atoms): 930 s on 16 vCPUs (AMD EPYC).", "r²SCAN relaxation of a contact's cell (218 atoms): 135 s on 32 vCPUs (AMD EPYC).", "r²SCAN single point of a contact's cell (218 atoms): 123 s on 32 vCPUs (Intel Xeon).", "r²SCAN single point of the bulk semiconductor in the DFT code (10 atoms): 6 s on 16 vCPUs (AMD EPYC).", "r²SCAN single points of the bulk references in the DFT code, 6 runs (1 to 10 atoms): 3 to 8 s each on 8 vCPUs (AMD EPYC, Intel Xeon)."]}